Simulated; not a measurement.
{"formula": "YAu3", "space_group": "Pmmn", "property": "relaxed structure and ground state", "method": {"name": "SCAN", "program": "VASP 6.6.1", "in_general": "The crystal is relaxed with density functional theory in VASP, a plane-wave PAW code, using SCAN, a meta-GGA functional, with spin. DFT starts from a learned potential's guess (PET-MAD or PET-OMat) where that lies near the starting structure, and from the starting structure too where the guess goes far. A few collinear magnetic orders are tried wherever a moment survives, and the relaxation keeps the starting symmetry unless such an order lowers it. All this is at 0 K, for perfectly ordered crystals, without zero-point energy, spin–orbit coupling, a Hubbard U or long-range dispersion forces. VASP gives the energies, forces and stresses, and our own optimiser moves the atoms and the cell, with the stress corrected for the finite cutoff."}, "values": {"volume_Å3_per_atom": 19.42, "density_g_per_cm3": 14.53, "formation_energy_eV_per_atom": -0.863, "band_gap_eV": 0.0, "magnetic_order": "none"}, "structure": {"origin_choice": 2, "cell": {"a": 5.012, "b": 6.12, "c": 5.065}, "sites": [["Y", "2a", 0.25, 0.25, 0.154], ["Au", "2b", 0.25, 0.75, 0.1661], ["Au", "4e", 0.25, 0.5105, 0.6586]], "relaxed_in": "SCAN", "starting_structure": "a calculated one from the Materials Project", "before_relaxation": {"space_group": "Pmmn", "origin_choice": 2, "cell": {"a": 5, "b": 6.228, "c": 5.103}, "sites": [["Y", "2a", 0.25, 0.25, 0.1555], ["Au", "2b", 0.25, 0.75, 0.1691], ["Au", "4e", 0.25, 0.5077, 0.6614]]}}, "notes_on_the_results": {"notes": ["Relaxed YAu₃: space group Pmmn, 8 atoms in the primitive cell, 19.42 Å³ per atom, 14.53 g/cm³", "Neighbours: Y has 12 Au at 2.97 to 3.06 Å [anticuboctahedron]. Au1 has 8 Au (2 at 2.89, 2 at 2.96 and 4 at 3.10 Å) and 4 Y (2 at 2.98 and 2 at 3.06 Å) [anticuboctahedron]. Au2 has 8 Au at 2.89 to 3.19 Å and 4 Y (1 at 2.97, 1 at 3.01 and 2 at 3.05 Å) [anticuboctahedron].", "Formation energy: −0.863 eV per atom, from hcp Y (space group P6_3/mmc, ferromagnetic in SCAN, unlike the real metal) and fcc Au (space group Fm-3m).", "Magnetism: no moments. No lower state came from starting with parallel spins.", "Band gap (SCAN): none, so it is a metal. The density of states at the Fermi level, averaged over about 0.1 eV, is 0.31 per eV per atom."]}, "run_times": {"this_calculation": ["VASP, SCAN single point, 3 runs (8 atoms, light settings): from 2.9 min (36 k-points, spin-polarised) to 13 min (150 k-points, spin-polarised) on 4 vCPUs (AMD EPYC), summing to 20 min.", "VASP, SCAN single point (8 atoms, 300 k-points): 3.2 min on 16 vCPUs (AMD EPYC).", "The learned potential PET-OMat, finite-difference Hessian to precondition DFT's relaxation, 2 runs (8 atoms): 9 to 13 s each on 4 vCPUs (AMD EPYC).", "VASP, SCAN relaxation, 2 runs (8 atoms): 6.0 min (300 k-points, 3 steps) and 6.5 min (120 k-points, 4 steps) on 16 vCPUs.", "VASP, SCAN single point with band energies (8 atoms, 300 k-points, bands at 170 k-points): 8.9 min on 16 vCPUs (AMD EPYC).", "Together these used 7.9 vCPU-hours."]}}